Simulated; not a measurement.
{"material": "amorphous Hf₆₄Ti₂₁Al₁₅ oxide", "family": "amorphous high-κ oxides", "design": {"base": "Hf", "second": "Ti", "second_percent": 21, "third": "Al", "third_percent": 15, "fourth": null, "fourth_percent": 0, "nitrogen": 0}, "nominal_atomic_percent": {"Al": 5.13, "Hf": 21.88, "O": 65.81, "Ti": 7.18}, "method": "One cell of this glass, which learned potentials quenched from the melt and DFT then relaxed. One cell's values scatter about the glass's. Springs kept the hot anions from pairing. So fast a quench leaves more disorder than a real glass has, and the composition may really crystallise or unmix. VASP then calculated the cells in r²SCAN+rVV10 at one k-point, without spin. A cell counts as relaxed if no force is over 0.15 eV/Å. A learned potential proposes how the ions follow a strain or a field, and directions in which it slides are pinned. That can leave one cell's modulus a fifth too high. The moduli are Voigt's averages, an upper bound. Neighbours are counted within 1.32 times the cation's usual distance to its three nearest anions, and their means are over the cations. The mean bond length averages each kind of bond's median. The formation energy is from the elements' crystals and molecules, whose runs had their own cutoff and k-meshes, with no correction. The electrons' responses are plain r²SCAN's. The spectrum is of independent electrons on a finer mesh, with the empty bands raised by HSE06's shift. Tauc's line is fitted where α is 30,000 to 200,000 per cm, and no gap is given where it ends well below the cells' lowest transitions. The index is at 633 nm, from ε∞ in a finite field, with that spectrum's dispersion.", "check_against_measurements": {"summary": "Against measurements on dense films and bulk glasses of oxides and oxynitrides, this method's mean error, and its root-mean-square error in a change, were: density 1% low and 5% (45 cases); Young's modulus 18% low and 21% (29 cases); index 1% high and 3% (34 cases); dielectric constant κ 3% low and 37% (76 cases); Tauc gap 13% low and 23% (31 cases, and 1 with no value). Over amorphous materials of all sorts, they were 1% high and 2% for 50 bond lengths, and 1% high and 13% for 53 coordination numbers. No formation energy or thermal conductivity was compared.", "properties": {"density": {"bar": "met", "least_change_taken_as_resolved": "12%"}, "Young's modulus": {"bar": "missed, with an error in a change of 21% (23% among films), against a bar of 11% and 64% for predicting no change", "least_change_taken_as_resolved": "26%"}, "refractive index": {"bar": "missed, with an error in a change of 4.1% among films, against a bar of 3.5% and 19% for predicting no change", "least_change_taken_as_resolved": "7%"}, "dielectric constant κ": {"bar": "missed, with an error in a change of 37% (45% among films), against a bar of 15% and 90% for predicting no change", "least_change_taken_as_resolved": "57%"}, "Tauc gap": {"bar": "missed, with an error in a change of 23%, against a bar of 9% and 39% for predicting no change", "least_change_taken_as_resolved": "26%"}, "mean bond length": {"bar": "missed, with an error in a change of 2.7% among films, against a bar of 2% and 22% for predicting no change", "least_change_taken_as_resolved": "4%"}, "mean coordination number": {"bar": "missed, with an error in a change of 13% (15% among films), against a bar of 10% and 69% for predicting no change", "least_change_taken_as_resolved": "17%"}}}, "atoms_in_the_cell": {"Al": 6, "Hf": 22, "O": 67, "Ti": 7}, "density_g_per_cm3": 7.664, "youngs_modulus_gpa": 156.628, "mean_coordination": 5.857, "mean_bond_length_angstrom": 2.03, "formation_energy_ev_per_atom": -3.562, "static_dielectric_constant": 19.374, "refractive_index": 2.11, "tauc_gap_ev": 4.388, "bulk_modulus_gpa": 144.851, "shear_modulus_gpa": 59.339, "electronic_dielectric_constant": 4.3, "hse06_gap_between_levels_at_gamma_ev": 4.306, "failures": [], "structure_from_the_learned_potential": {"cubic_cell_side_angstrom": 10.583, "positions_angstrom": {"Al": [[2.746, 2.244, 8.933], [7.601, 1.293, 3.754], [0.945, 8.153, 5.113], [6.104, 9.028, 3.031], [9.848, 8.426, 0.2], [9.51, 5.816, 5.865]], "Hf": [[4.415, 1.134, 3.513], [2.344, 0.124, 6.519], [6.423, 3.287, 9.745], [3.105, 3.516, 5.82], [4.828, 0.618, 0.191], [6.308, 4.66, 6.59], [3.787, 7.232, 6.703], [10.553, 0.631, 8.968], [8.022, 0.077, 0.856], [9.104, 6.787, 2.985], [1.575, 5.351, 8.404], [1.457, 5.95, 1.004], [2.185, 8.963, 9.164], [2.202, 2.834, 1.884], [4.575, 5.902, 9.557], [0.335, 10.189, 3.077], [5.528, 1.292, 6.869], [6.145, 6.405, 1.561], [10.187, 3.118, 3.787], [10.081, 3.357, 10.571], [6.44, 8.784, 9.197], [9.032, 0.636, 6.111]], "O": [[7.823, 5.272, 2.21], [9.405, 0.772, 4.103], [2.157, 7.191, 8.081], [2.061, 9.715, 2.213], [0.811, 1.686, 2.792], [9.26, 2.807, 5.747], [2.04, 7.674, 0.16], [10.149, 2.692, 8.629], [10.142, 6.952, 1.213], [0.413, 1.16, 6.829], [8.748, 9.236, 5.89], [2.755, 4.757, 2.186], [7.071, 6.885, 10.208], [7.205, 10.506, 2.739], [10.416, 7.362, 6.292], [7.307, 4.378, 4.867], [4.559, 7.168, 0.537], [3.786, 1.66, 1.557], [6.698, 1.679, 0.344], [9.483, 1.374, 0.107], [0.454, 9.567, 10.105], [1.216, 9.944, 4.98], [3.735, 5.289, 7.56], [3.318, 9.237, 7.331], [3.573, 9.678, 10.48], [1.618, 2.57, 10.473], [0.166, 4.982, 6.94], [6.043, 2.223, 3.396], [6.177, 9.006, 4.806], [5.096, 3.202, 5.863], [6.206, 9.724, 0.4], [7.114, 1.028, 5.531], [3.487, 1.772, 7.161], [7.562, 8.008, 7.688], [4.809, 7.565, 2.918], [2.772, 5.181, 10.096], [9.601, 7.25, 9.016], [4.668, 9.981, 2.385], [9.615, 9.617, 1.669], [3.16, 2.614, 3.886], [5.714, 6.605, 6.089], [5.317, 5.086, 2.962], [2.064, 0.578, 8.745], [2.342, 7.107, 2.525], [9.975, 5.188, 4.178], [0.301, 5.124, 9.938], [1.15, 3.16, 5.231], [8.25, 5.423, 7.153], [1.969, 3.437, 7.776], [8.381, 9.202, 10.1], [6.655, 2.729, 7.8], [4.154, 0.366, 5.329], [6.247, 5.128, 8.574], [8.295, 4.274, 9.981], [8.249, 6.838, 4.882], [5.76, 10.55, 8.399], [0.274, 4.001, 1.824], [8.939, 10.54, 8.02], [0.645, 9.395, 7.646], [8.378, 2.734, 2.92], [4.891, 7.647, 8.528], [5.553, 4.673, 0.343], [3.389, 5.282, 4.973], [2.586, 7.611, 5.194], [10.5, 8.154, 3.682], [4.434, 2.288, 9.572], [7.368, 7.832, 2.421]], "Ti": [[3.303, 8.558, 1.622], [7.157, 7.948, 5.788], [0.096, 3.105, 6.852], [8.168, 5.967, 9.006], [3.649, 6.029, 3.37], [6.856, 4.005, 3.248], [9.579, 8.546, 7.534]]}}, "structure_relaxed_by_dft": {"cubic_cell_side_angstrom": 10.599, "positions_angstrom": {"Al": [[2.736, 2.319, 8.847], [7.579, 1.202, 3.823], [0.948, 8.161, 5.127], [6.112, 8.869, 3.132], [9.831, 8.473, 0.22], [9.536, 5.869, 5.879]], "Hf": [[4.462, 0.937, 3.402], [2.33, 0.102, 6.515], [6.47, 3.359, 9.717], [3.089, 3.375, 5.622], [4.831, 0.685, 10.467], [6.315, 4.693, 6.608], [3.822, 7.318, 6.771], [0.011, 0.709, 9.017], [7.972, 0.132, 0.9], [9.123, 6.801, 2.984], [1.635, 5.396, 8.386], [1.48, 5.948, 1.012], [2.182, 9.006, 9.18], [2.228, 2.73, 1.83], [4.601, 5.979, 9.623], [0.28, 10.219, 3.1], [5.513, 1.364, 6.851], [6.195, 6.321, 1.614], [10.186, 3.2, 3.731], [10.092, 3.425, 10.55], [6.463, 8.822, 9.285], [9.072, 0.663, 6.158]], "O": [[7.857, 5.222, 2.28], [9.344, 0.63, 4.148], [2.13, 7.267, 8.107], [1.977, 9.789, 2.137], [0.743, 1.698, 2.759], [9.289, 2.802, 5.727], [2.01, 7.714, 0.159], [10.172, 2.752, 8.603], [10.17, 6.989, 1.219], [0.446, 1.204, 6.845], [8.776, 9.259, 5.98], [2.718, 4.665, 2.16], [7.033, 6.932, 10.243], [7.069, 10.483, 2.768], [10.431, 7.404, 6.326], [7.296, 4.371, 4.881], [4.578, 7.176, 0.689], [3.819, 1.512, 1.455], [6.671, 1.735, 0.286], [9.468, 1.431, 0.087], [0.404, 9.59, 10.073], [1.236, 9.952, 4.959], [3.755, 5.44, 7.672], [3.369, 9.298, 7.367], [3.58, 9.7, 10.498], [1.616, 2.594, 10.418], [0.176, 5.016, 6.927], [6.021, 2.136, 3.496], [6.228, 9.025, 4.899], [5.089, 3.229, 5.917], [6.143, 9.851, 0.408], [7.135, 1.022, 5.615], [3.442, 1.764, 7.1], [7.59, 8.045, 7.776], [5.104, 7.23, 3.193], [2.784, 5.253, 10.124], [9.6, 7.31, 9.076], [4.567, 9.644, 2.571], [9.588, 9.676, 1.677], [3.169, 2.444, 3.783], [5.741, 6.643, 6.175], [5.298, 4.819, 2.854], [2.107, 0.613, 8.78], [2.466, 7.091, 2.518], [10.0, 5.236, 4.193], [0.343, 5.158, 9.93], [1.11, 3.173, 5.137], [8.266, 5.487, 7.158], [2.003, 3.5, 7.686], [8.338, 9.257, 10.182], [6.708, 2.783, 7.779], [4.181, 0.388, 5.299], [6.263, 5.197, 8.582], [8.318, 4.352, 9.975], [8.268, 6.877, 4.894], [5.691, 0.06, 8.485], [0.253, 4.026, 1.802], [9.014, 10.57, 8.073], [0.707, 9.463, 7.61], [8.373, 2.622, 2.958], [4.881, 7.742, 8.635], [5.594, 4.706, 0.319], [3.416, 5.195, 4.945], [2.563, 7.581, 5.295], [10.524, 8.162, 3.689], [4.435, 2.456, 9.442], [7.434, 7.837, 2.38]], "Ti": [[3.199, 8.622, 1.554], [7.196, 7.949, 5.866], [0.105, 3.156, 6.829], [8.157, 6.047, 9.004], [3.74, 5.916, 3.333], [6.855, 3.9, 3.275], [9.64, 8.612, 7.584]]}}, "run_times": ["melt and quench on the learned potential PET-MAD-S 1.6 (with VASP's single points, to correct its pressure), 6 runs (97 to 102 atoms): 5,821 to 11,914 s each on 4 vCPUs (AMD EPYC).", "r²SCAN+rVV10 relaxation in VASP, 6 runs (97 to 102 atoms): 461 to 1,060 s each on 16 vCPUs (AMD EPYC, Intel Xeon).", "r²SCAN response to a field in VASP, 4 runs (97 to 102 atoms): 1,407 to 2,417 s each on 16 vCPUs (AMD EPYC, Intel Xeon).", "r²SCAN+rVV10 force constants in VASP, 4 runs (97 to 102 atoms): 495 to 1,879 s each on 16 vCPUs (AMD EPYC, Intel Xeon).", "r²SCAN+rVV10 elastic constants in VASP, 6 runs (97 to 102 atoms): 946 to 1,808 s each on 16 vCPUs (AMD EPYC, Intel Xeon).", "HSE06 levels in VASP, 4 runs (97 to 102 atoms): 224 to 347 s each on 16 vCPUs (AMD EPYC, Intel Xeon).", "r²SCAN optical spectrum in VASP, 4 runs (97 to 102 atoms): 507 to 800 s each on 16 vCPUs (AMD EPYC, Intel Xeon)."]}